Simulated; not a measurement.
{"formula": "Y2AsS", "space_group": "R-3m", "property": "plasma frequency and Fermi velocity", "method": {"name": "r²SCAN", "program": "The DFT code and BoltzTraP2 26.3.1", "known_error": "In our tests on 28 metals, its plasma frequencies missed the measured ones by 13% in the median and were mostly too high, most of all in the magnets Fe and FeSn, at 1.7 and 2.6 times the measured."}, "notes": ["BoltzTraP2 interpolated the bands from 663 irreducible k-points. The sums over the Fermi surface are at 300 K, without spin–orbit coupling. The plasma frequency is Drude's, unscreened. All electrons are taken to have one mean free path λ, which isn't calculated. Correlations that make electrons heavier are left out."], "structure": {"cell": {"a": 4.027, "c": 19.596}, "sites": [["Y", "6c", 0, 0, 0.2499], ["As", "3a", 0, 0, 0], ["S", "3b", 0, 0, 0.5]], "relaxed_in": "r²SCAN", "starting_structure": "a calculated one from the Materials Project"}, "values": {"plasma_frequency_eV": 4.99, "rms_fermi_velocity_1e5_m_per_s": 8.54, "resistivity_times_mean_free_path_1e-16_ohm_m2": 17.3, "lowest_plasma_frequency_eV": 4.82, "highest_plasma_frequency_eV": 5.3, "resistivity_times_mean_free_path_along_best_axis_1e-16_ohm_m2": 15.7, "resistivity_times_mean_free_path_along_worst_axis_1e-16_ohm_m2": 18.3}, "ground_state": {"method": "r²SCAN", "program": "dft", "energy_above_hull_meV_per_atom": 2, "magnetic_order": "none"}, "notes_on_the_results": {"notes": ["The plasma frequency is 4.82 eV in the ab plane and 5.30 along c, with a root mean square of 4.99. On their own k-mesh, these sums have 0.30 states per eV and atom at the Fermi level.", "The resistivity times λ is 18.3 × 10⁻¹⁶ Ω m² in the ab plane and 15.7 along c, with a harmonic mean of 17.3."]}, "run_times": {"this_property": ["r²SCAN single point with band energies, 4 runs (4 atoms, 500 k-points): from 8 s (bands at 98 k-points) to 12 s (bands at 320 k-points) on 4 vCPUs (AMD EPYC), summing to 43 s.", "r²SCAN single point with band energies (4 atoms, 500 k-points, bands at 663 k-points): 8 s on 16 vCPUs (AMD EPYC).", "BoltzTraP2, band interpolation and Boltzmann transport, 3 runs (4 atoms, 3 bands): from 8 s (98 irreducible k-points) to 10 s (663 irreducible k-points) on 4 vCPUs (AMD EPYC), summing to 26 s.", "Together these used 6.7 vCPU-minutes."]}}